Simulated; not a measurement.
{"formula": "Sr2GeS4", "space_group": "Ama2", "property": "band gap under pressure", "method": {"name": "r²SCAN+rVV10, from cells of slightly less and more volume with the shape and atoms relaxed, at 0 K", "program": "dft", "known_error": "In our tests of r²SCAN on nine mostly stiff crystals without moments, the gap's dE/d ln V was on average 1.0 eV from the measured one and its dE/dP 7 meV per GPa, though a soft crystal's error per GPa can be many times that."}, "notes": ["The remaining notes are on the crystal's structure and ground state.", "The gap in r²SCAN+rVV10 is typically 20 to 30% too narrow, by our tests."], "caution": "Some of these results are doubtful; see the notes after them.", "values": {"gap_slope_with_pressure_meV_per_GPa": -10.5, "gap_slope_with_log_volume_eV": 0.41, "least_direct_gap_slope_with_log_volume_eV": 0.41, "hydrostatic_bulk_modulus_GPa": 39.0}, "structure": {"cell": {"a": 9.811, "b": 10.161, "c": 7.133}, "sites": [["Sr", "4a", 0, 0, 0], ["Sr", "4b", 0.25, 0.188, 0.4507], ["Ge", "4b", 0.25, 0.2759, 0.9655], ["S", "4b", 0.25, 0.0816, 0.8195], ["S", "4b", 0.25, 0.4284, 0.7412], ["S", "8c", 0.0642, 0.2823, 0.1432]], "relaxed_in": "r²SCAN+rVV10", "starting_structure": "a calculated one from the Open Quantum Materials Database"}, "ground_state": {"method": "r²SCAN+rVV10", "program": "dft", "energy_above_hull_meV_per_atom": 0, "band_gap_eV": 3.02, "magnetic_order": "none"}, "notes_on_the_results": {"notes": ["With 2% less and more volume (steps of 0.02 in ln V), and the shape and atoms relaxed, the pressure changes by +0.82 and −0.74 GPa, which is a bulk modulus of 39.0 GPa. Each 1% of volume changes a by 0.33%, b by 0.46% and c by 0.21%.", "The r²SCAN+rVV10 gap changes by −9 meV when squeezed and by +8 meV when stretched, so dE/d ln V is 0.41 eV and dE/dP is −10.5 meV per GPa.", "The gap stays direct, so the least direct gap has nearly the same slope.", "A slope of under 1 eV in the volume is within the method's error, so even its sign is unsure."]}, "run_times": {"this_property": ["r²SCAN+rVV10 relaxation in a fixed cell, 6 runs (14 atoms, 108 k-points): from 14 s (3 steps) to 44 s (5 steps) on 16 vCPUs (Intel Xeon), summing to 2.6 min.", "r²SCAN+rVV10 single point with band energies, 3 runs (14 atoms, 32 k-points, bands at 23 k-points): 21 to 22 s each on 4 vCPUs (Intel Xeon), summing to 65 s.", "Together these used 46 vCPU-minutes."]}}